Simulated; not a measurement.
{"formula": "V4W3Ru2", "space_group": "P-3m1", "property": "optical response and colour of a metal", "method": {"name": "r²SCAN", "program": "dft", "known_error": "In our tests on 21 metals, its reflectance near 633 nm missed the measured one by 4 percentage points in the median, but by 19 to 28 in copper, TiN and AuAl₂, and in an earlier test by 38 in VN."}, "notes": ["The spectrum is that of independent particles, without local fields or spin–orbit coupling. The free electrons' damping isn't calculated, but taken as 0.1 eV. The transitions between bands are smeared by 0.1 eV, and their lifetimes, which would smooth peaks and dips, are left out.", "A reflectance is a flat surface's at normal incidence, and the colour is that of its mirror reflection in daylight. They and ε are means over polarisations. The film is free-standing and has that mean ε, and the sunlight is AM1.5G. The sphere is far smaller than the wavelength, and a value for a range is a mean over photon energy.", "The lowest plasmon is taken as the first energy at which ε₁ rises through zero with an ε₂ under 2, or under 5 if that zero is sharp. The strongest peak of energy loss can lie far higher. Over 8 eV ε₁ often grazes zero, so the plasmon can be many eV wide, and another zero could have counted. Its energy hasn't been tested against measurement."], "values": {"unscreened_plasma_energy_of_free_electrons_eV": 4.48, "least_unscreened_plasma_energy_over_polarisations_eV": 4.01, "polarisation_of_plasmon_and_onset": "along c", "lowest_plasmon_eV": 11.16, "interband_onset_eV": null, "reflectance_percent": {"450 nm": 61, "550 nm": 62, "633 nm": 60, "650 nm": 59}, "permittivity_at_633_nm": {"ε1": 6.4, "ε2": 34}, "interband_ε2": {"0.5 eV": 133, "0.75 eV": 65, "1 eV": 46, "1.25 eV": 40, "1.5 eV": 36, "2 eV": 35, "3 eV": 27, "5 eV": 16}, "colour_CIELAB": {"L*": 83, "a*": -2, "b*": 0, "C*": 2}, "sunlight_absorbed_by_an_opaque_piece_percent": 35, "daylight_through_a_10_nm_film_percent": 11, "width_of_hyperbolic_range_eV": 0.0, "absorption_of_a_small_sphere_in_water_um2_per_um3": {"400 to 700 nm": 8.2, "700 to 1350 nm": 3.6}, "mean_interband_ε2_from_800_to_2500_nm": 56}, "structure": {"cell": {"a": 4.302, "c": 7.93}, "sites": [["V", "2c", 0, 0, 0.3307], ["V", "2d", "1/3", "2/3", 0.107], ["W", "1a", 0, 0, 0], ["W", "2d", "1/3", "2/3", 0.442], ["Ru", "2d", "1/3", "2/3", 0.782]], "relaxed_in": "r²SCAN", "starting_structure": "a calculated one from the Alexandria database"}, "ground_state": {"method": "r²SCAN", "program": "dft", "energy_above_hull_meV_per_atom": 59, "magnetic_order": "none"}, "notes_on_the_results": {"notes": ["The free electrons' plasma energy is 4.48 eV (4.0 across c and 5.3 along c). The plasmon is given for light polarised along c, where the crystal conducts best. That polarisation's ε₁ first rises through zero at 1.45 eV, but with an ε₂ of 33 that is too damped to count as a plasmon. The lowest zero that is sharp, or has little loss, is the plasmon at 11.16 eV.", "For light polarised along c, the ε₂ of the transitions between bands is already over 1 at 0.3 eV, the lowest energy that is looked at, so no onset is given. A clear window, in which it stays under 1 just above the plasmon, is looked for only where the plasmon lies under 5 eV.", "The absorption of a small sphere of it in water has no strong, clear peak between 0.5 and 5 eV, but rises to 29 μm² per μm³ by 5 eV. The sphere's plasmon needs ε₁ near −3.5 and a small ε₂.", "From 2.28 eV to 2.47 eV, ε₁ is negative for one polarisation and positive for another, and that is the widest of several such stretches. But to count as hyperbolic it has to be larger in size than ε₂ in both, and no such range is 0.05 eV wide. Within that stretch it comes nearest at 2.37 eV, where ε is −1.6 + 35i across c and 1.6 + 34i along c."]}, "run_times": {"this_property": ["r²SCAN single point with independent-particle optics (9 atoms, 576 k-points, 149 bands, k·p interpolation between the k-points): 1.9 min on 4 vCPUs (AMD EPYC)."]}}